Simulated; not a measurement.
{"formula": "PdPt2AuO6", "space_group": "Cmmm", "property": "orbital make-up of the electronic states", "method": {"name": "r²SCAN, with Löwdin's projections of the states", "program": "our DFT code", "known_error": "In our tests on 61 crystals, our DFT code and VASP agreed within 0.05 eV on a centre and 1 point on a share nine times in ten, but another choice of orbitals often changes a share by 10 to 60% of itself, and typically moves a centre by 0.1 eV, or by 0.3 for an early metal's d and 0.7 for a metal's p."}, "notes": ["Our DFT code projects the states on free atoms' orbitals, made orthogonal by Löwdin's method, and our own script averages over energy, so counts and shares are approximate.", "A shell's centre is the mean energy of the middle 80% of its filled states, over all its element's atoms, and its marks are the means around their 10% and 90% points. Its count includes its share of the bonds, so a formally empty shell has one too.", "What a shell has below the lowest energy that is counted, as in the 2s bands of N, O and F, is left out, so its count can be short.", "Energies are from the Fermi level, and states are counted down to −12 eV. A shell may have gaps between its marks, so its centre is a mean and needn't be a level. Weight in a distant band can pull a mark far out, and the centre too.", "Densities of states are of both spins, and are converged to about 5%, except beside narrow peaks and in dips. Those at the Fermi level are averaged over about 0.1 eV, so beside a steep edge they take in its tail.", "The rest of the states lies in shells that aren't named, such as most elements' outer s, or in no orbital, as between the atoms. Most metals' empty p shells aren't projected on, so their neighbours' counts and shares take in part of that weight.", "These states are calculated without spin–orbit coupling, which would split Au 5d and Pt 5d.", "The remaining notes are on the crystal's structure and ground state.", "Without a U, r²SCAN can turn an insulating oxide or halide with moments into a metal.", "r²SCAN can give a metal moments that are too large, or that the real one lacks, and can choose the wrong order."], "caution": "The crystal's structure or ground state is in some doubt; see the notes after the results.", "values": {"filled_shells": {"Pd 4d": {"electrons_per_atom": 8.5, "centre_eV": -2.67, "lower_mark_eV": -6.4, "upper_mark_eV": -0.9}, "Pt 5d": {"electrons_per_atom": 7.7, "centre_eV": -4.47, "lower_mark_eV": -7.9, "upper_mark_eV": -1.6}, "Au 5d": {"electrons_per_atom": 9.3, "centre_eV": -2.99, "lower_mark_eV": -5.9, "upper_mark_eV": -1.0}, "O 2p": {"electrons_per_atom": 4.9, "centre_eV": -5.02, "lower_mark_eV": -7.9, "upper_mark_eV": -1.4}}, "states_at_the_fermi_level_per_eV_per_atom": 0.13, "mean_states_per_eV_per_atom_in_ranges_from_the_fermi_level": {"−1.5 to 0 eV": 0.57, "−0.3 to 0 eV": 0.12, "0 to 0.3 eV": 0.15, "0 to 1.5 eV": 0.23}, "shares_at_the_fermi_level_percent": {"O 2p": 31, "Au 5d": 26, "Pd 4d": 24, "Pt 5d": 11, "the rest": 7}, "states_at_the_fermi_level_per_eV_per_atom_of_its_element": {"Pd 4d": 0.3, "Pt 5d": 0.072, "Au 5d": 0.33, "O 2p": 0.067}}, "structure": {"cell": {"a": 7.271, "b": 10.331, "c": 3.132}, "sites": [["Pd", "2a", 0, 0, 0], ["Pt", "4f", 0.25, 0.25, 0.5], ["Au", "2b", 0.5, 0, 0], ["O", "4j", 0, 0.3397, 0.5], ["O", "8p", 0.1996, 0.1322, 0]], "relaxed_in": "r²SCAN", "starting_structure": "a calculated one from the Open Quantum Materials Database"}, "ground_state": {"method": "r²SCAN", "program": "our DFT code", "energy_above_hull_meV_per_atom": 60, "magnetic_order": "antiferromagnetic"}, "notes_on_the_results": {"notes": ["Within 1.5 eV of the Fermi level the density of states, per eV and atom and averaged over about 0.1 eV, is highest (1.07) at −1.05 eV. Within 1.5 eV of the Fermi level it is lowest (0.042) at +0.65 eV.", "The remaining notes are on the crystal's structure and ground state.", "In its magnetic order, a distortion shifts atoms by up to 0.01 Å, which is averaged out in the structure that is given."]}, "run_times": {"this_property": ["Our DFT code, r²SCAN single point with density of states (40 atoms, 6×6×6 k-mesh, 11×11×11 k-mesh for the density of states, spin-polarised): 4.5 min on 16 vCPUs (AMD EPYC)."]}}